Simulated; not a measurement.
{"formula": "Cs3LaF7", "space_group": "Cm", "property": "magnetic ground state among collinear orders", "method": {"name": "r²SCAN", "program": "dft", "known_error": "On insulators without a U in our tests, it told rightly whether a magnet has a net moment or is an antiferromagnet in 124 of 135, missed measured ordered moments by 0.4 μB on average, and gave an order to 9 of 22 that really have none. Its competing phases and elements may have used any of our builds. Put on one zero, their energies agreed within 0.13 meV per atom in nine of ten, but about one magnetic run in fifty ended in another state."}, "notes": ["The moments are spins alone, and a site's is that within a sphere whose radius is about 0.4 of its atom's shortest bond.", "A label such as F1 counts that element's sites, in the structure's order.", "Where the moments lie on non-metals, the gap in r²SCAN can be far narrower than a hybrid functional's."], "caution": "Some of these results are doubtful; see the notes after them.", "values": {"magnetic_order": "ferromagnetic", "kind_of_order_is_decided_in_this_method": false, "net_moment_μB_per_formula_unit": 1.0, "magnetisation_T": 0.042, "site_moments_μB": {"F1": 0.47, "F5": 0.26}}, "structure": {"cell": {"a": 9.859, "b": 9.025, "c": 7.627, "beta": 125.84}, "sites": [["Cs", "2a", 0, 0, 0], ["Cs", "4b", -0.014, 0.2749, 0.4499], ["La", "2a", 0.4816, 0, 0.9439], ["F", "2a", 0.2421, 0, 0.5582], ["F", "2a", 0.326, 0, 0.084], ["F", "2a", 0.6406, 0, 0.8092], ["F", "4b", 0.1327, 0.313, 0.191], ["F", "4b", 0.3527, 0.2256, 0.7237]], "relaxed_in": "r²SCAN", "starting_structure": "a calculated one from the Alexandria database"}, "ground_state": {"method": "r²SCAN", "program": "dft", "energy_above_hull_meV_per_atom": 72}, "notes_on_the_results": {"notes": ["The lowest orders that were compared lie within 1 meV per magnetic atom of each other, so in this method the crystal would order only below about 10 K, if at all, unless other pairs of spins couple more strongly.", "The crystal's relaxation moved far from the starting structure.", "The magnetic order is undecided, since the lowest states are too close to rank with confidence. One of them has opposed spins and no net moment, and the values are for another.", "This is the lowest state found from 17 collinear starts. With the full k-points, and relaxed only where that promised a gain, the best other state, in which the share of pairs that are opposed is 2/3 of F5–F5 at 4.95 Å and none of F1–F5 at 5.72 Å, lies within 0.1 meV per magnetic atom of it. The atoms that count as magnetic here are 3/7 of the F."]}}